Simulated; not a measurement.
{"formula": "BaAl(BO3)F2", "space_group": "P-62c", "property": "second-order optical susceptibility", "method": {"name": "r²SCAN perturbation theory to third order, for the electrons at low frequency with the ions held", "program": "The DFT code, with our own scripts for the figures over directions", "known_error": "In our tests on 17 crystals with gaps over 1.5 eV in r²SCAN, a main entry was typically 15% from the one measured with infrared light and at worst 3 times it, in NaNO₂, and small entries were far rougher."}, "notes": ["The response has local fields but no excitons, and keeps r²SCAN's own gap, which is about 7.2 eV on its k-mesh, though a mesh can miss the band edges.", "d is half of χ⁽²⁾, in Voigt's notation with x along a and z along c. Symmetry, and Kleinman's at low frequency, gives the entries that aren't listed, and all change sign in the inverted crystal.", "A powder's d is Kurtz and Perry's root mean square over orientations, which ignores phase matching. The largest d is a size, without its sign.", "Miller's ratio is the powder's d over the cube of the mean linear susceptibility.", "The remaining notes are on the crystal's structure and ground state.", "The gap in r²SCAN is typically 20 to 30% too narrow, by our tests."], "values": {"powder_d_pm_per_V": 0.69, "largest_d_with_pump_and_harmonic_polarised_alike_pm_per_V": 1.0, "light_polarised_for_that_d": "along a", "d_pm_per_V": {"d11": 1.0}, "refractive_indices_for_light_polarised": {"across c": 1.647, "along c": 1.608}, "miller_ratio_pm_per_V": 0.149}, "structure": {"cell": {"a": 4.887, "c": 9.372}, "sites": [["Ba", "2a", 0, 0, 0], ["Al", "2c", "1/3", "2/3", 0.25], ["B", "2d", "2/3", "1/3", 0.25], ["O", "6h", 0.3829, 0.0555, 0.25], ["F", "4f", "1/3", "2/3", 0.0538]], "relaxed_in": "r²SCAN", "starting_structure": "a calculated one from the Materials Project"}, "ground_state": {"method": "r²SCAN", "program": "dft", "energy_above_hull_meV_per_atom": 0, "magnetic_order": "none"}, "run_times": {"this_property": ["r²SCAN DFPT Raman tensors and χ⁽²⁾ with their ground state (16 atoms, 32 k-points, further k-points of its own for the field's response): 25 s on 16 vCPUs (AMD EPYC)."]}}